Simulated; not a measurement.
{"formula": "AlGeO3", "space_group": "P-31m", "property": "point defect", "of": {"defect": "Cl on O's site"}, "method": {"name": "DD-RSH-CAM supercell at one k-point, with the atoms held where r²SCAN left them after a search in PBEsol, and corrected for its size", "program": "VASP 6.6.1, with our DFT code for the band gap and the permittivities, and pydefect 0.10.1 for the correction", "known_error": "Seventeen donors' levels were 0.19 eV from measured ones on average, but the six deeper than 0.1 eV were 0.4 off and the worst 1.7."}, "notes": ["Charges from +1 to −1 were calculated, in a supercell of 80 atoms whose images lie 9.6 Å apart. There, at one mean-value k-point, away from Γ, VASP relaxed twelve defect structures with PBEsol, and then, with r²SCAN, the best at each charge that the defect held. A relaxation stops, often at its first step in the second functional, once it is predicted to gain under 4 meV more in the first or 8 meV in the second, and that gain is counted. One that runs out of steps may have up to 50 meV left. The size correction (after Kumagai and Oba) uses a static permittivity of 6.8 to 9.9 by axis.", "Only the nearest neighbours are listed, so longer bonds may be left out.", "In our tests on nine oxides of Zn, Cd or main-group metals, DD-RSH-CAM's gap was always wider than the measured one, by 0.7 eV on average. So this gap may be too wide, and levels may lie nearer one edge or both than is given.", "The remaining notes are on the crystal's structure and ground state.", "The gap in r²SCAN is typically 20 to 30% too narrow, by our tests."], "structure": {"cell": {"a": 4.822, "c": 5.785}, "sites": [["Al", "2c", "1/3", "2/3", 0], ["Ge", "2e", 0, 0, 0.2916], ["O", "6k", 0.3446, 0, 0.1798]], "relaxed_in": "r²SCAN", "starting_structure": "a calculated one from the Open Quantum Materials Database"}, "values": {"host_band_gap_eV": 6.86, "stable_charges": [1, -1], "further_charges_may_be_stable": true, "transition_levels": [{"charges": "+1/-1", "above_valence_band_eV": 4.92, "below_conduction_band_eV": 1.94}]}, "ground_state": {"method": "r²SCAN", "program": "our DFT code", "energy_above_hull_meV_per_atom": 19, "magnetic_order": "none"}, "notes_on_the_results": {"notes": ["VASP then ran DD-RSH-CAM on three of the defect's structures and on the perfect cell, with the atoms held. Those are the states that were stable in r²SCAN or might become so, and the hybrid hasn't tested any other charge. The valence-band top is the perfect cell's highest level, moved by r²SCAN's step from its k-point to the true top, and the gap of 6.9 eV is DD-RSH-CAM's by our DFT code. DD-RSH-CAM's share of exact exchange falls from 100% at short range to 30% at long range, which is the inverse of the crystal's electronic permittivity, and is half way between at 0.3 Å.", "As the Fermi level rises through the gap, the defect's charge goes from +1 to −1. (+1/−1) lies 4.92 eV above the valence-band top and 1.94 eV below the conduction-band bottom. It takes more than one electron at once, but there the charge 0 lies 0.01 eV higher, so near that a negative U isn't shown.", "Counting from the valence-band top, the study from r²SCAN's energies, in HSE06's gap of 5.0 eV, has (+1/0) at 3.49 eV; (0/−1) at 3.50 eV. That puts (+1/0) 1.55 eV and (0/−1) 1.53 eV below HSE06's conduction-band bottom.", "At a charge of +1, it has 1 Ge at 2.26 Å and 2 Al at 2.48 Å, where O had 1 Ge at 1.78 Å and 2 Al at 1.89 Å, and lies 0.7 Å off the site. At a charge of −1, it has 2 Al at 2.29 Å and 2 O at 2.77 Å, where O had 1 Ge at 1.78 Å, 2 Al at 1.89 Å and 2 O at 2.74 Å (of which 1 Ge is now 3.33 Å away), and lies 0.6 Å off the site, and one Ge atom has moved 1.6 Å away from the defect's site."]}, "run_times": {"this_property": ["Our DFT code, r²SCAN DFPT permittivity and Born charges with their ground state (10 atoms, 81 k-points, further k-points of its own for the field's response): 15 s on 4 vCPUs (Intel Xeon 6975P-C).", "Our DFT code, RPA@r²SCAN dielectric matrix at one q-point with its ground state (10 atoms, 3 k-points, 1,045 empty bands, 150 eV screening cutoff): 12 s on 16 vCPUs (AMD EPYC).", "Our DFT code, DD-RSH-CAM single point (10 atoms, 4×4×4 k-mesh): 7 s on 16 vCPUs (AMD EPYC).", "Our DFT code, DD-RSH-CAM's screened stand-in single point with band energies (10 atoms, 4×4×4 k-mesh, bands at 1 k-point): 15 s on 16 vCPUs (AMD EPYC).", "Our DFT code, r²SCAN single point (10 atoms, 81 k-points): 8 s on 4 vCPUs (AMD EPYC 7R43).", "Our DFT code, HSE06 single point with band energies (10 atoms, 4×4×4 k-mesh, bands at 1 k-point): 8 s on 16 vCPUs (AMD EPYC).", "Our DFT code, r²SCAN single point with band energies (10 atoms, 180 k-points, bands at 4 k-points): 6 s on 4 vCPUs (Intel Xeon 6975P-C).", "Our DFT code, r²SCAN DFPT Γ-point phonons, permittivity and Born charges with their ground state (10 atoms, 81 k-points, further k-points of its own for the field's response): 22 s on 4 vCPUs (AMD EPYC 9R45).", "pydefect, finite-size charge corrections, 13 runs: 2 to 3 s each on 4 vCPUs (AMD EPYC), summing to 33 s.", "Its runs, timed or not, include those on the perfect crystal, and the semilocal search for the defect's structures."]}}